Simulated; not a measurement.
{"formula": "SrNiSb", "space_group": "P-6m2", "property": "relaxed structure and formation energy", "method": {"name": "r²SCAN+rVV10", "program": "dft"}, "notes": ["A learned potential took the relaxation's first steps, and DFT finished it. No distortion of lower symmetry was looked for, except any that an order of spins or orbitals brings, so the crystal may be unstable against one.", "The values with spin–orbit coupling rest on a further run, with no atom moved. All the others leave it out.", "The hull is built from a list of measured and predicted phases of these elements, in the same method. Most of those were relaxed by a learned potential and then loosely by DFT, which in a few left the potential's cell as it was.", "In our tests the cohesive energies of 22 transition metals missed by 0.4 eV per atom on average, and a compound carries its elements' errors in proportion.", "The states at the Fermi level are averaged over about 0.1 eV.", "Our list of phases has no other structure of this formula, so none was compared."], "structure": {"cell": {"a": 4.314, "c": 4.642}, "sites": [["Sr", "1a", 0, 0, 0], ["Ni", "1d", "1/3", "2/3", 0.5], ["Sb", "1f", "2/3", "1/3", 0.5]], "relaxed_in": "r²SCAN+rVV10", "before_relaxation": {"source": "a calculated one from the Alexandria database", "space_group": "P-6m2", "cell": {"a": 4.356, "c": 4.703}, "sites": [["Sr", "1a", 0, 0, 0], ["Ni", "1d", "1/3", "2/3", 0.5], ["Sb", "1f", "2/3", "1/3", 0.5]]}}, "values": {"formation_energy_eV_per_atom": -0.716, "energy_above_hull_meV_per_atom": 73, "cohesive_energy_eV_per_atom": 3.93, "band_gap_eV": 0.0, "states_at_fermi_level_per_eV_per_atom": 0.66, "unenhanced_sommerfeld_coefficient_mJ_per_K2_per_mol_of_atoms": 1.56, "density_g_per_cm3": 5.95, "volume_Å3_per_atom": 24.94, "magnetic_order": "none", "formation_energy_with_spin_orbit_eV_per_atom": -0.716, "band_gap_with_spin_orbit_eV": 0.0, "states_at_fermi_level_with_spin_orbit_per_eV_per_atom": 0.68, "dimensions_of_bonding": 3, "is_polar": false, "nearest_neighbours_Å": {"Ni–Sb": 2.49, "Sr–Ni": 3.4}, "neighbours": {"Sr": "6 Ni at 3.40 Å and 6 Sb at 3.40 Å", "Ni": "3 Sb at 2.49 Å and 6 Sr at 3.40 Å", "Sb": "3 Ni at 2.49 Å and 6 Sr at 3.40 Å"}, "lowest_mixture_of_other_formulas": [{"formula": "Sr5Sb4", "space_group": "Cmce", "share_of_atoms": 0.6, "formation_energy_eV_per_atom": -1.254, "structure_is_by_analogy": true}, {"formula": "Ni", "share_of_atoms": 0.267}, {"formula": "NiSb", "space_group": "P6_3/mmc", "share_of_atoms": 0.133, "formation_energy_eV_per_atom": -0.273, "structure_is_from": "the Materials Project"}], "energy_above_that_mixture_meV_per_atom": 73}, "notes_on_the_results": {"notes": ["The formation energy is relative to fcc Sr (ferromagnetic in r²SCAN+rVV10, unlike the real metal; the moments lower that metal by about 8 meV per Sr atom), ferromagnetic fcc Ni and rhombohedral Sb.", "The relaxed crystal is itself among the listed phases, one built by analogy with a form of SrPtSb.", "No lower state came from starting with parallel or opposed spins. The first, coarse run had moments, which died in the relaxation."], "on_the_method": {"known_error": "On compounds with a large volume per atom in our tests, it missed measured formation enthalpies by 0.06 eV per atom and volumes by 1.7% on average. Its competing phases and elements may have used any of our builds. Put on one zero, their energies agreed within 0.13 meV per atom in nine of ten, but about one magnetic run in fifty ended in another state."}}, "run_times": {"relaxation_and_ground_state": ["The learned potential PET-OMat, first guess at the structure, which DFT may not use (3 atoms): 7 s on 4 vCPUs (AMD EPYC).", "r²SCAN+rVV10 single point, 8 runs: from 6 s (3 atoms, 135 k-points, spin-polarised) to 17 s (6 atoms, 256 k-points, spin-polarised, light settings) on 4 vCPUs (Intel Xeon), summing to 81 s.", "r²SCAN+rVV10 relaxation, 2 runs (3 atoms, 648 k-points, spin-polarised, 5 steps): 16 to 32 s each on 4 vCPUs (Intel Xeon).", "r²SCAN+rVV10 relaxation (3 atoms, 15×15×15 k-mesh, 5 steps): 9 s on 16 vCPUs (AMD EPYC).", "r²SCAN+rVV10 single point with band energies (3 atoms, 9×9×9 k-mesh, bands at 228 k-points): 9 s on 4 vCPUs (Intel Xeon).", "r²SCAN+rVV10 single point with density of states (3 atoms, 13×13×13 k-mesh): 14 s on 4 vCPUs (Intel Xeon).", "r²SCAN+rVV10+SOC single point with density of states (3 atoms, 13×13×13 k-mesh): 31 s on 16 vCPUs (Intel Xeon).", "Together these used 21 vCPU-minutes."]}}